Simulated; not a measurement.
{"formula": "Li3AuS2", "space_group": "Ibam", "property": "band gap", "method": {"name": "HSE06, without phonons or spin–orbit coupling, but for the values that name the coupling", "program": "dft", "known_error": "In our tests on 150 semiconductors to which it gave 1 to 4 eV, HSE06 missed the measured gap by 0.3 eV on average, and was up to about 1 eV too narrow in ionic ones."}, "notes": ["The change that spin–orbit coupling makes to the gap is from HSE06 made self-consistent with it.", "In our tests on 16 gaps under 4 eV, HSE06 with the coupling was 0.2 eV narrower than measured on average, and it can be 1 eV narrower in an ionic crystal.", "Coordinates of k are in the reciprocal axes of the conventional cell."], "caution": "The crystal's structure or ground state is in some doubt; see the notes after the results.", "values": {"band_gap_eV": 2.81, "gap_type": "direct", "valence_top_at": "zone-boundary point k = (0, 1, 0)", "conduction_bottom_at": "zone-boundary point k = (0, 1, 0)", "least_direct_gap_eV": 2.81, "band_gap_with_spin_orbit_eV": 2.61, "least_direct_gap_with_spin_orbit_eV": 2.61}, "structure": {"cell": {"a": 5.786, "b": 11.268, "c": 6.295}, "sites": [["Li", "4a", 0, 0, 0.25], ["Li", "8g", 0, 0.2723, 0.25], ["Au", "4d", 0.5, 0, 0], ["S", "8j", 0.2069, 0.1411, 0]], "relaxed_in": "r²SCAN", "starting_structure": "a measured one from the Crystallography Open Database"}, "ground_state": {"method": "r²SCAN", "program": "dft", "energy_above_hull_meV_per_atom": 0, "band_gap_eV": 2.39, "band_gap_with_spin_orbit_eV": 2.17, "magnetic_order": "none"}, "notes_on_the_results": {"notes": ["The remaining notes are on the crystal's structure and ground state.", "Learned potentials relaxed some other structures of this formula and put them higher, and DFT didn't calculate them, so one may still be lower."]}, "run_times": {"this_property": ["HSE06 single point, 2 runs (12 atoms): 9 s (16 k-points) and 12 s (48 k-points) on 16 vCPUs (AMD EPYC).", "HSE06+SOC single point (12 atoms, 16 k-points): 24 s on 16 vCPUs (Intel Xeon).", "Together these used 12 vCPU-minutes."]}}